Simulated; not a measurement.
{"formula": "CsTlPuO4", "space_group": "Imma", "property": "magnetic ground state among collinear orders", "method": {"name": "r²SCAN", "program": "dft", "known_error": "On compounds of Ce, Yb and the actinides in our tests, it told rightly whether a magnet has a net moment or is an antiferromagnet in 29 of 41, and gave moments to 30 of 43 that have no magnetic order."}, "notes": ["The moments are spins alone, and a site's is that within a sphere whose radius is about 0.4 of its atom's shortest bond.", "A label such as O1 counts that element's sites, in the structure's order.", "The values with spin–orbit coupling rest on a further run, with no atom moved and the spins started along c. All the others leave it out. A small change in an actinide's spin doesn't show that the coupling matters little.", "A partly filled 5f shell has several states in r²SCAN, and a calculation can end in one that is up to 0.1 eV per atom above the lowest, with another gap and another ranking of the magnetic orders.", "The moments on plutonium are the spins alone, without the orbital moment, which opposes the spin and is usually as large or larger. The real moments on plutonium, and their order, may be quite different, or they may vanish.", "r²SCAN puts the filled 5f levels of plutonium too high and the empty ones too low, so the real gap may be much wider than r²SCAN's, as it was by 1.5 to 2 eV in our tests of three dioxides."], "caution": "Some of these results are doubtful; see the notes after them.", "structure": {"cell": {"a": 6.917, "b": 7.505, "c": 11.592}, "sites": [["Cs", "4e", 0, 0.25, 0.6212], ["Tl", "4a", 0, 0, 0], ["Pu", "4c", 0.25, 0.25, 0.25], ["O", "8h", 0, 0.0699, 0.2364], ["O", "8i", 0.2344, 0.25, 0.4112]], "relaxed_in": "r²SCAN", "starting_structure": "a calculated one from the Alexandria database"}, "values": {"magnetic_order": "antiferromagnetic", "kind_of_order_is_decided_in_this_method": false, "net_moment_μB_per_formula_unit": 0.0, "site_moments_μB": {"Pu": [1.88, -1.88], "O1": [0.08, -0.08], "O2": [0.11, -0.11]}, "with_spin_orbit": {"sizes_of_spin_moments_μB": {"Pu": 1.77}}, "without_it_on_the_same_k_points": {"sizes_of_spin_moments_μB": {"Pu": 1.88}}, "list_of_orders_from_another_structure_or_filling": [{"order": "the ground state's order (spins opposed in none of the Pu–Pu pairs at 3.45 Å and 1/3 at 6.91 Å)", "energy_meV_per_magnetic_atom": -46}, {"order": "spins opposed in none of the Pu–Pu pairs at 3.45 Å and 2/3 at 6.91 Å", "energy_meV_per_magnetic_atom": -0.4}, {"order": "parallel spins", "energy_meV_per_magnetic_atom": 0}, {"order": "spins opposed in all of the Pu–Pu pairs at 3.45 Å and 1/3 at 6.91 Å", "energy_meV_per_magnetic_atom": 7.7}]}, "ground_state": {"method": "r²SCAN", "program": "dft", "energy_above_hull_meV_per_atom": 70}, "notes_on_the_results": {"notes": ["By their coarse meshes of k-points, the list's energies can be several meV off.", "The magnetic order is undecided, since the lowest states are too close to rank with confidence. One of them has a net moment of 2.0 μB per formula unit, and the values are for another. Spins are parallel out to 3.46 Å, and opposed in 1/3 of the Pu–Pu pairs at 6.91 Å and in all at 7.50 Å. The spins form alternating (011) layers, 6.3 Å apart.", "This is the lowest state found from nine collinear starts. The list's distances and energies, per Pu, are from rougher runs with fewer k-points, on the structure to which parallel spins first relaxed. With the two compared states relaxed and with the full k-points, this state lies 0.3 meV per Pu below parallel spins. The list leaves out further states, from +33 up.", "Parallel spins gain 52 meV per Pu by a distortion that changes the crystal's symmetry, to which an opposed order led, and the comparison allows for that. Much of that gain may come from another filling of the f orbitals, and not from the atoms' moves.", "In its magnetic order, a distortion strains the crystal by up to 0.3%, which is averaged out in the structure that is given.", "The list is from before parallel spins gained 52 meV per Pu, so its differences hold much of that gain, and aren't couplings of the spins."]}}